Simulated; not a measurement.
{"formula": "Ba3InBi3", "space_group": "P6_3/m", "property": "refractive index and optical absorption", "method": {"name": "r²SCAN+rVV10 by independent particles, moved to HSE06's gap, without excitons, local fields, phonons or spin–orbit coupling", "program": "dft", "known_error": "In our tests on 54 crystals with direct gaps over 1.2 eV, it missed the refractive index measured below the gap by 3% on average, while Abbe numbers were about a quarter too high, and absorption near the edge was often only half the measured."}, "notes": ["If p, d or f levels of Bi form a band edge, spin–orbit coupling mixes them, which can shrink the spread between polarisations.", "The onsets share the error of HSE06's gap. In our tests on 56 compounds of Tl, Pb or Bi, HSE06 without spin–orbit coupling missed the measured gap by 0.5 eV on average, and was usually too wide.", "Coordinates of k are in the reciprocal axes of the conventional cell.", "The remaining notes are on the crystal's structure and ground state.", "Without spin–orbit coupling, the gap in r²SCAN+rVV10 of a compound of Pb, Bi or Po can be far wider than the real one, as it is in PbTe and Bi₂Te₃.", "With spin–orbit coupling a gap in r²SCAN+rVV10 is usually too narrow, so it needn't be nearer the real one than the gap without."], "caution": "Some of these results are doubtful; see the notes after them.", "structure": {"cell": {"a": 10.226, "c": 7.217}, "sites": [["Ba", "6h", 0.3636, 0.062, 0.25], ["In", "2c", "1/3", "2/3", 0.25], ["Bi", "6h", 0.0674, 0.6931, 0.25]], "relaxed_in": "r²SCAN+rVV10", "starting_structure": "a calculated one from the Alexandria database"}, "values": {"refractive_index_at_long_wavelengths": 3.13, "electronic_permittivity": 9.77, "refractive_index_at_589_nm": 3.51, "refractive_index_at_589_nm_by_polarisation": {"across c": 3.82, "along c": 2.79}, "birefringence_at_long_wavelengths": 0.576, "birefringence_at_589_nm": 1.033, "abbe_number": null, "onset_of_direct_absorption_at_1_per_μm_eV": 1.37, "onset_above_band_gap_eV": 0.4, "onset_of_direct_absorption_at_10_per_μm_eV": 1.55, "direct_absorption_at_589_nm_per_μm": 20, "efficiency_of_an_ideal_solar_cell_0.5_μm_thick_by_direct_absorption_percent": 21.1}, "ground_state": {"method": "r²SCAN+rVV10", "program": "dft", "energy_above_hull_meV_per_atom": 99, "magnetic_order": "none"}, "notes_on_the_results": {"notes": ["Every transition is moved up by 0.22 eV, which makes the least direct gap 1.37 eV, as in HSE06. The band gap in HSE06 is 0.97 eV, and without phonons nothing is absorbed between the two.", "The transition across r²SCAN+rVV10's least direct gap, at a point near k = (0.13, 0.29, 0), is allowed: its Kane energy 2|p|²/m is 1.22 eV, as a mean over polarisations (1.8 across c and 0.00 along c).", "Some polarisation reaches 1 per μm at 1.37 eV, and at 1.48 eV all of them do, a spread of 0.11 eV. By axis, it is first reached at 1.37 eV across c and 1.48 eV along c.", "Up to 8 eV, the mean ε₂, smoothed by 0.1 eV, has peaks of 7.9 at 1.8 eV, 11 at 2.4 eV and 12 at 3.1 eV.", "Light of 589 nm lies above the direct gap, so the index there is the real part of a complex one, which we haven't tested and which can change fast with the wavelength. The mean index doesn't rise from 656 nm to 486, where it is 3.30 and 3.05, so it has no Abbe number.", "Sunlight (AM1.5G) offers 49.7 mA/cm² above the band gap of 0.97 eV, of which a film 500 nm thick on a mirror, with no reflection at its front, absorbs 34.0 by direct transitions. With only the radiative loss of a perfect absorber with that gap, a film's efficiency would be 21.1%. With so indirect a gap a real film also absorbs with a phonon's help, as silicon does, and could be far more efficient.", "Spin–orbit coupling, which is left out, narrows the least direct gap by 0.35 eV, and may move the onsets by as much. A solar cell's efficiency could be far from this one.", "The remaining notes are on the crystal's structure and ground state.", "The crystal lies 99 meV per atom above another structure of this formula, one built by analogy with a form of Ba₃InAs₃, in space group Pnma."]}, "run_times": {"this_property": ["HSE06 single point with band energies (14 atoms, 36 k-points, bands at 5 k-points): 63 s on 32 vCPUs (Intel Xeon).", "r²SCAN+rVV10 single point with independent-particle optics (14 atoms, 80 k-points, 225 bands, k·p interpolation between the k-points): 3.3 min on 4 vCPUs (Intel Xeon).", "r²SCAN+rVV10 single point with independent-particle optics (14 atoms, 80 k-points, 1 k-point for the optics, 57 empty bands): 18 s on 16 vCPUs (AMD EPYC).", "Together these used 52 vCPU-minutes."]}}